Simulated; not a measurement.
{"formula": "RhGe", "space_group": "Pnma", "property": "relaxed structure and ground state", "method": {"name": "SCAN", "program": "VASP 6.6.1", "in_general": "The crystal is relaxed with density functional theory in VASP, a plane-wave PAW code, using SCAN, a meta-GGA functional, with spin. DFT starts from a learned potential's guess (PET-MAD or PET-OMat) where that lies near the starting structure, and from the starting structure too where the guess goes far. A few collinear magnetic orders are tried wherever a moment survives, and the relaxation keeps the starting symmetry unless such an order lowers it. All this is at 0 K, for perfectly ordered crystals, without zero-point energy, spin–orbit coupling, a Hubbard U or long-range dispersion forces. VASP gives the energies, forces and stresses, and our own optimiser moves the atoms and the cell, with the stress corrected for the finite cutoff."}, "structure": {"cell": {"a": 5.635, "b": 3.281, "c": 6.408}, "sites": [["Rh", "4c", 0.0043, 0.25, 0.2038], ["Ge", "4c", 0.1923, 0.25, 0.5643]], "relaxed_in": "SCAN", "starting_structure": "a measured one from the Crystallography Open Database", "before_relaxation": {"space_group": "Pnma", "cell": {"a": 5.7, "b": 3.25, "c": 6.48}, "sites": [["Rh", "4c", 0.007, 0.25, 0.202], ["Ge", "4c", 0.191, 0.25, 0.564]]}}, "values": {"volume_Å3_per_atom": 14.81, "density_g_per_cm3": 9.84, "formation_energy_eV_per_atom": -0.66, "band_gap_eV": 0.0, "magnetic_order": "none"}, "measured": ["Measured at an unlisted temperature: a = 5.700 Å, b = 3.250 Å and c = 6.480 Å (Wyckoff, Crystal Structures, volume 1, 1963; COD 9008941). The relaxed volume is 1.3% smaller. In the measured cell, the relaxed fractional coordinates put every atom within 0.02 Å of its measured place."], "notes_on_the_results": {"notes": ["Relaxed RhGe: space group Pnma, 8 atoms in the primitive cell, 14.81 Å³ per atom, 9.84 g/cm³", "Neighbours: Rh has 6 Ge at 2.46 to 2.54 Å and 4 Rh (2 at 2.88 and 2 at 3.09 Å). Ge has 6 Rh at 2.46 to 2.54 Å and 2 Ge at 2.84 Å.", "Formation energy: −0.660 eV per atom, from fcc Rh (space group Fm-3m) and Ge (space group Fd-3m).", "Magnetism: no moments. No lower state came from starting with parallel spins.", "Band gap (SCAN): none, so it is a metal. The density of states at the Fermi level, averaged over about 0.1 eV, is 0.47 per eV per atom."]}, "run_times": {"this_calculation": ["VASP, SCAN single point, 3 runs (8 atoms, light settings): from 2.7 min (192 k-points) to 12 min (192 k-points, spin-polarised) on 4 vCPUs, summing to 18 min.", "VASP, SCAN single point (8 atoms, 400 k-points): 3.3 min on 16 vCPUs (Intel Xeon).", "The learned potential PET-OMat, finite-difference Hessian to precondition DFT's relaxation, 2 runs (8 atoms): 8 to 10 s each on 4 vCPUs (Intel Xeon).", "VASP, SCAN relaxation, 2 runs (8 atoms): 14 min (400 k-points, 3 steps) and 14 min (168 k-points, 7 steps) on 16 vCPUs (AMD EPYC).", "VASP, SCAN single point with band energies (8 atoms, 360 k-points, bands at 184 k-points): 9.6 min on 16 vCPUs (AMD EPYC).", "Together these used 12 vCPU-hours."]}}